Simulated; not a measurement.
{"formula": "AcGeSbO6", "space_group": "P-31c", "property": "effective masses", "method": {"name": "r²SCAN without spin–orbit coupling or phonons, as the bare bands' conductivity masses, averaged over each edge's carriers at 300 K", "program": "The DFT code and BoltzTraP2 26.3.1", "known_error": "In our tests against HSE06 with spin–orbit coupling, r²SCAN's mean masses were 8% off for the electrons of 12 semiconductors and 13% off for the holes of nine, which were mostly too light."}, "notes": ["A carrier's mass is the harmonic mean over directions.", "The distance to the next band is the least at one k-point, among the states within 0.1 eV of the edge.", "Spin–orbit coupling on its heavy atoms can change the masses markedly.", "Coordinates of k are in the reciprocal axes of the conventional cell.", "The remaining notes are on the crystal's structure and ground state.", "The gap in r²SCAN is typically 20 to 30% too narrow, by our tests."], "structure": {"cell": {"a": 5.156, "c": 10.843}, "sites": [["Ac", "2b", 0, 0, 0], ["Ge", "2c", "1/3", "2/3", 0.25], ["Sb", "2d", "2/3", "1/3", 0.25], ["O", "12i", 0.0115, 0.3864, 0.1492]], "relaxed_in": "r²SCAN", "starting_structure": "a calculated one from the Alexandria database"}, "values": {"electron_mass_mₑ": 0.41, "electron_masses_by_direction_mₑ": {"in the ab plane": 0.39, "along c": 0.46}, "electron_density_of_states_mass_mₑ": 0.4, "effective_density_of_conduction_states_at_300_K_per_cm3": 6.4e+18, "conduction_bottom_at": "Γ", "distance_to_the_next_conduction_band_eV": 0.97, "hole_mass_mₑ": 2.7, "hole_masses_by_direction_mₑ": {"in the ab plane": 2.3, "along c": 3.9}, "hole_density_of_states_mass_mₑ": 10, "effective_density_of_valence_states_at_300_K_per_cm3": 8.4e+20, "valence_top_at": "near k = (0.24, 0, 0)", "distance_to_the_next_valence_band_eV": 0.0}, "ground_state": {"method": "r²SCAN", "program": "dft", "energy_above_hull_meV_per_atom": 0, "magnetic_order": "none"}, "run_times": {"this_property": ["r²SCAN single point with band energies, 2 runs (18 atoms, 48 k-points): 20 s (bands at 1 k-point) and 38 s (bands at 35 k-points) on 4 vCPUs (Intel Xeon).", "r²SCAN single point with band energies, 5 runs (18 atoms, 48 k-points): from 12 s (bands at 100 k-points) to 79 s (bands at 320 k-points) on 16 vCPUs, summing to 3.0 min.", "BoltzTraP2, band interpolation and Boltzmann transport (18 atoms, 9 bands, 568 irreducible k-points): 42 s on 4 vCPUs (AMD EPYC).", "Together these used 54 vCPU-minutes."]}}